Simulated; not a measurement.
{"defect": "a vacancy of Si", "place": "5.3 Å into the 4H-SiC from interface 1, 4H-SiC(11-20) under SiO₂", "stack": "SiO₂ on 4H-SiC(11-20)", "series": ["the Si vacancy in a stack of SiO₂ on 4H-SiC(11-20), by its depth at interface 1, 4H-SiC(11-20) under SiO₂"], "model": "The clean cell has 247 atoms and is 10.7 × 10.1 Å in the plane. It repeats 15 Å of 4H-SiC and 11 Å of amorphous SiO₂, with no vacuum. In the plane the 4H-SiC has r²SCAN's lattice constant (a = 3.078 Å). The film is one small, fully bonded network of about 2.2 g/cm³, which stands in for the glass. Interface 1 has seven Si–O, four C–Si and three C–O bonds to the film. Interface 2 has seven Si–O, five C–Si and two C–O bonds to the film. The cell is one of 48 networks that were annealed by switching bonds under a model of springs, with four H atoms on chosen sorts of site. The learned potential PET-MAD relaxed the lowest, and r²SCAN chose among eight for a low energy, a clean gap, a small field in the channel and a usual density. The cell was aged until 47 anneals and pushes with PET-MAD proposed nothing that r²SCAN put 0.01 eV lower. r²SCAN then relaxed its atoms and its period. A real interface has many local structures, and this is only one.", "method": "Plane-wave PAW DFT in our DFT code, with waves that fade out about a cutoff of 510 eV and end at 561, the one k-point (¼, ¼, ¼) and 0.01 eV of Gaussian smearing. The meta-GGA r²SCAN and the screened hybrid HSE06 each relaxed all the atoms, at a fixed lattice. The learned potential PET-MAD, which knows no charge, relaxed 78 starts near this site and proposed 20 forms. Rough neutral single points, and then the relaxed states' orbitals, suggested which charges could be stable with the Fermi level between about -0.2 and 3.4 eV on HSE06's scale below. No charge past ±4 was tried, nor past ±2 in a cell that differs from the clean one only by an O atom or an added H. r²SCAN relaxed the likeliest forms, and some that were built by rule, with the charge +4, +2, +1, 0, −1, −2, −3 or −4. In each charge that it held, it also relaxed any new form among the lowest two that another learned potential found from those forms and 32 or more distortions. That search had two rounds, whose starts and forms are counted together, repeats included. The second had more and other distortions, and handed up to twice as many forms to r²SCAN. HSE06 relaxed the lowest of them and further starts, with the charge +2, +1, 0, −1, −2, −3 or −4. Each charge's lowest state was then solved again, in every functional, with a free spin and a search for lower electronic states. A charge counts only if it stays at the defect. Its periodic images are removed by this study's own solution of Komsa and Pasquarello's model, with a Gaussian charge and a fitted dipole between layers of calculated permittivity, lined up at the far atoms. As a check, HSE06 relaxed each state again in a cell of twice the area, without that search. A layer's band edges are calculated apart, in the same functional on a k-mesh, and lined up by the potential at its inner atoms. They are the bulk material's, and lack a thin layer's confinement, though a monolayer's are those of the lone sheet. A crystal's have r²SCAN's shift from spin–orbit coupling, which nothing else has, and a glass's lie in the tails of its bands. No energy has vibrations or temperature.", "known_errors": "Against 10 measured levels of dangling bonds at Si and SiC under SiO₂, HSE06 was 0.58 eV off on average (28% of the gap). That failed our check, as it did no better between like cases than predicting no change. On Si its +1/0 levels were on average 0.31 eV too low (28%), and its 0/−1 levels 0.13 eV too high (12%). On SiC those of a C adatom over a second-layer C, which may not be the measured centre, were 2.01 eV too high (62%). On the hollow site, which was tried afterwards, its +1/0 level was 0.43 eV too low (13%), and its 0/−1 level 0.92 eV too high (28%). Against 46 measured levels of main-group defects in bulk crystals, placed in the middle of such stacks' channels, HSE06 gave a value for 43, and was 0.13 eV off on average (7% of the gap). That missed our marks, but beat predicting no change between like cases. Against 24 measured levels of transition metals placed likewise, HSE06 was 0.18 eV off on average (13% of the gap). That passed our check. Against 9 measured levels in insulators, which are less surely assigned, HSE06 gave a value for 7, and was 0.54 eV off on average (8% of the insulator's calculated gap), mostly too low. That missed our marks, but beat predicting no change between like cases. Against 36 measured valence offsets at insulators, HSE06 was 0.73 eV off on average (36% of their size), mostly too low. That missed our marks, but beat predicting no change between like cases. HSE06's isotropic hyperfine couplings were a median of 22% from 9 measured ones. That missed our marks, but beat predicting no change between like cases. A 4×4 k-mesh moved r²SCAN's formation energies of seven defects by up to 0.03 eV (about 1%) in a stack on Si that is 12 Å wide, and a Si vacancy's by 0.18 eV (about 5%) in one of 11 Å. The search for forms had one round unless the method says two, and it can miss a lower one, above all in a glass. After one round, a harder search put some charge over 0.1 eV lower in r²SCAN in 18 of 70 random defects, by 0.55 eV on average (19% of those formation energies) and up to 1.3. After two, a third round did so in 8 of 50 others, by 0.47 eV on average (23% of those formation energies) and up to 1.0. A state with fewer than two unpaired electrons had our DFT code's light search for lower electronic states, and its standard one lowered none of 180 such states. In 139 defects, VASP's r²SCAN levels on the same structures differed by 0.02 eV on average (0.8% of the first layer's HSE06 gap).", "notes": ["In HSE06's charge +2, +1 and 0 a neighbouring C has moved into the vacant site and left its own, which makes another defect. So a level between such a charge and another joins two different defects.", "At a level outside the gap of 4H-SiC, one of the two charges would in time give its carrier to those bands. It stays at the defect here, since this thin cell's gap is wider or its own atoms hold it."], "conventions": "Edges, levels and orbitals count from each functional's own valence edge of 4H-SiC, where that layer comes nearest to the defect. A formation energy has the Fermi level there, and exchanges atoms with Si. A solid element has its r²SCAN structure, a dense k-mesh, and no spin unless it's Cr, Mn, Fe, Co or Ni. Atoms keep their numbers in the clean stack. The near atoms' places count from the defect's centre, with z across the layers. Each is at its periodic image nearest that, so a bond may cross the cell's edge. An IAO charge is an atom's charge in our DFT code's intrinsic atomic orbitals. A distortion includes any shift of whole layers against each other, which so small a cell can exaggerate.", "the_site_in_the_clean_stack_in_HSE06": {"atoms": [{"atom": "Si105", "bonds_angstrom": ["C 1.881", "C 1.885", "C 1.889", "C 1.889"], "bond_angles_degrees": [108.8, 109.1, 109.5, 109.5, 109.6, 110.3], "iao_charge": 1.07}], "distances_between_its_neighbours_angstrom": [3.06, 3.07, 3.08, 3.08, 3.08, 3.09]}, "band_edges_eV": {"HSE06": {"4H-SiC": {"valence": 0.0, "conduction": 3.13}, "amorphous SiO₂": {"valence": -2.39, "conduction": 5.09}}, "HISS": {"4H-SiC": {"valence": 0.0, "conduction": 3.67}, "amorphous SiO₂": {"valence": -2.71, "conduction": 5.83}}, "TASK": {"4H-SiC": {"valence": 0.0, "conduction": 2.96}, "amorphous SiO₂": {"valence": -2.21, "conduction": 6.29}}, "r²SCAN": {"4H-SiC": {"valence": 0.0, "conduction": 2.6}, "amorphous SiO₂": {"valence": -1.98, "conduction": 4.38}}, "G₀W₀ from HSE06, in the bulk crystal, on HSE06's scale, with no like correction to the defect's levels": {"known_error": "G₀W₀'s edges aren't shown to be better than the hybrids'. It has no vertex terms or vibrations, its gap of Si is 1.41 eV, or 26% over the 1.12 measured at room temperature, and a start from r²SCAN made seven crystals' gaps 6 to 15% narrower.", "4H-SiC": {"valence": -0.68, "conduction": 3.01}}}, "lowest held charges as the Fermi level rises through the gap of 4H-SiC": {"HSE06": ["+2", "+1", "−1", "−2", "−3"], "HISS": ["+2", "+1", "−1", "−2", "−3"], "TASK": ["+2", "+1", "−1", "−2", "−3"], "r²SCAN": ["+2", "+1", "−1", "−2", "−3"]}, "charge_transition_levels": [{"charges": "+2/+1", "eV": {"HSE06": 1.28, "HISS": 1.45, "TASK": 1.03, "r²SCAN": 0.9}, "against 4H-SiC": {"in the gap": ["HSE06", "HISS", "TASK", "r²SCAN"]}, "in_HSE06": {"both_charges_can_be_the_lowest": true, "mass_weighted_distortion_angstrom_root_u": 0.8, "from the edges of 4H-SiC, eV": {"over_valence": 1.28, "under_conduction": 1.86}, "from the edges of amorphous SiO₂, eV": {"over_valence": 3.66, "under_conduction": 3.81}, "at the fixed atoms of charge +2": {"vertical_level_eV": 1.64, "relaxation_energy_eV": 0.36}, "at the fixed atoms of charge +1": {"vertical_level_eV": 0.91, "relaxation_energy_eV": 0.37}, "eV in a cell of twice the area": 1.29}}, {"charges": "+1/0", "eV": {"HSE06": 2.04, "HISS": 2.38, "TASK": 1.79, "r²SCAN": 1.63}, "against 4H-SiC": {"in the gap": ["HSE06", "HISS", "TASK", "r²SCAN"]}, "in_HSE06": {"both_charges_can_be_the_lowest": false, "mass_weighted_distortion_angstrom_root_u": 1.9, "from the edges of 4H-SiC, eV": {"over_valence": 2.04, "under_conduction": 1.09}, "from the edges of amorphous SiO₂, eV": {"over_valence": 4.43, "under_conduction": 3.04}, "at the fixed atoms of charge +1": {"vertical_level_eV": 2.53, "relaxation_energy_eV": 0.48}, "at the fixed atoms of charge 0": {"vertical_level_eV": 1.51, "relaxation_energy_eV": 0.53}, "eV in a cell of twice the area": 2.02}}, {"charges": "+1/−1", "eV": {"HSE06": 2.01, "HISS": 2.12, "TASK": 1.34, "r²SCAN": 1.38}, "against 4H-SiC": {"in the gap": ["HSE06", "HISS", "TASK", "r²SCAN"]}, "in_HSE06": {"both_charges_can_be_the_lowest": true, "mass_weighted_distortion_angstrom_root_u": 9.6, "note": "The two charges differ in their bonds, so the distortion and any relaxation energy include that rebonding, which may have a barrier.", "from the edges of 4H-SiC, eV": {"over_valence": 2.01, "under_conduction": 1.13}, "from the edges of amorphous SiO₂, eV": {"over_valence": 4.39, "under_conduction": 3.08}, "eV in a cell of twice the area": 2.01}}, {"charges": "0/−1", "eV": {"HSE06": 1.97, "HISS": 1.86, "TASK": 0.88, "r²SCAN": 1.13}, "against 4H-SiC": {"in the gap": ["HSE06", "HISS", "TASK", "r²SCAN"]}, "in_HSE06": {"both_charges_can_be_the_lowest": false, "mass_weighted_distortion_angstrom_root_u": 9.7, "note": "The two charges differ in their bonds, so the distortion and any relaxation energy include that rebonding, which may have a barrier.", "from the edges of 4H-SiC, eV": {"over_valence": 1.97, "under_conduction": 1.16}, "from the edges of amorphous SiO₂, eV": {"over_valence": 4.36, "under_conduction": 3.11}, "at the fixed atoms of charge 0": {"vertical_level_eV": 3.08, "relaxation_energy_eV": 1.1}, "at the fixed atoms of charge −1": {"vertical_level_eV": 1.04, "relaxation_energy_eV": 0.93}, "eV in a cell of twice the area": 1.99}}, {"charges": "−1/−2", "eV": {"HSE06": 2.4, "HISS": 2.84, "TASK": 1.93, "r²SCAN": 2.0}, "against 4H-SiC": {"in the gap": ["HSE06", "HISS", "TASK", "r²SCAN"]}, "in_HSE06": {"both_charges_can_be_the_lowest": true, "mass_weighted_distortion_angstrom_root_u": 0.9, "from the edges of 4H-SiC, eV": {"over_valence": 2.4, "under_conduction": 0.74}, "from the edges of amorphous SiO₂, eV": {"over_valence": 4.79, "under_conduction": 2.69}, "at the fixed atoms of charge −1": {"vertical_level_eV": 2.76, "relaxation_energy_eV": 0.36}, "at the fixed atoms of charge −2": {"vertical_level_eV": 2.05, "relaxation_energy_eV": 0.35}, "eV in a cell of twice the area": 2.41}}, {"charges": "−2/−3", "eV": {"HSE06": 2.75, "HISS": 3.18, "TASK": 2.41, "r²SCAN": 2.39}, "against 4H-SiC": {"in the gap": ["HSE06", "HISS", "TASK", "r²SCAN"]}, "in_HSE06": {"both_charges_can_be_the_lowest": true, "mass_weighted_distortion_angstrom_root_u": 0.9, "from the edges of 4H-SiC, eV": {"over_valence": 2.75, "under_conduction": 0.38}, "from the edges of amorphous SiO₂, eV": {"over_valence": 5.14, "under_conduction": 2.33}, "at the fixed atoms of charge −2": {"vertical_level_eV": 3.1, "relaxation_energy_eV": 0.35}, "at the fixed atoms of charge −3": {"vertical_level_eV": 2.42, "relaxation_energy_eV": 0.34}, "eV in a cell of twice the area": 2.75}}, {"charges": "−3/−4", "eV": {"HSE06": 3.3, "HISS": 3.77, "TASK": 2.96, "r²SCAN": 2.91}, "against 4H-SiC": {"over the conduction edge": ["HSE06", "HISS", "TASK", "r²SCAN"]}, "in_HSE06": {"both_charges_can_be_the_lowest": true, "mass_weighted_distortion_angstrom_root_u": 0.8, "from the edges of 4H-SiC, eV": {"over_valence": 3.3, "under_conduction": -0.16}, "from the edges of amorphous SiO₂, eV": {"over_valence": 5.68, "under_conduction": 1.79}, "at the fixed atoms of charge −3": {"vertical_level_eV": 3.7, "relaxation_energy_eV": 0.41}, "at the fixed atoms of charge −4": {"vertical_level_eV": 2.91, "relaxation_energy_eV": 0.39}, "eV in a cell of twice the area": 3.24}}], "U = E(q+1) + E(q−1) − 2E(q), in eV, by q": {"+1": {"HSE06": 0.76, "HISS": 0.94, "TASK": 0.77, "r²SCAN": 0.73}, "0": {"HSE06": -0.07, "HISS": -0.52, "TASK": -0.92, "r²SCAN": -0.5}, "−1": {"HSE06": 0.43, "HISS": 0.98, "TASK": 1.05, "r²SCAN": 0.88}, "−2": {"HSE06": 0.35, "HISS": 0.34, "TASK": 0.48, "r²SCAN": 0.39}, "−3": {"HSE06": 0.54, "HISS": 0.59, "TASK": 0.55, "r²SCAN": 0.52}}, "charge_states": [{"charge": "+2", "formation_energy_eV": {"HSE06": 4.15, "HISS": 4.28, "r²SCAN": 4.83}, "in_HSE06": {"net_spin_moment_mu_B": 0, "atoms": [{"atom": "C112", "bonds_angstrom": {"C124": 1.516, "Si125": 1.949, "Si111": 1.975, "Si93": 1.983}, "bond_angles_degrees": [101.9, 102.3, 103.6, 103.9, 120.8, 121.7], "iao_charge": -0.72, "iao_charge_in_the_clean_stack": -1.06}, {"atom": "C92", "bonds_angstrom": {"C124": 1.509, "Si85": 1.967, "Si91": 1.978, "Si73": 1.99}, "bond_angles_degrees": [100.7, 102.1, 103.3, 103.5, 122.1, 122.1], "iao_charge": -0.71, "iao_charge_in_the_clean_stack": -1.06}, {"atom": "C106", "bonds_angstrom": {"C124": 1.528, "Si119": 1.951, "Si99": 1.956, "Si87": 1.974}, "bond_angles_degrees": [102.0, 102.8, 103.4, 103.9, 120.6, 121.4], "iao_charge": -0.72, "iao_charge_in_the_clean_stack": -1.06}, {"atom": "C124", "bonds_angstrom": {"C92": 1.509, "C112": 1.516, "C106": 1.528}, "bond_angles_degrees": [119.1, 119.2, 119.8], "iao_charge": 0.17, "iao_charge_in_the_clean_stack": -1.06}, {"atom": "Si117", "bonds_angstrom": {"C136": 1.837, "C104": 1.856, "C118": 1.868}, "bond_angles_degrees": [109.2, 109.5, 113.3], "iao_charge": 0.87, "iao_charge_in_the_clean_stack": 1.07}, {"atom": "Si123", "bonds_angstrom": {"C142": 1.833, "C122": 1.845, "C110": 1.873}, "bond_angles_degrees": [110.5, 111.2, 111.7], "iao_charge": 0.9, "iao_charge_in_the_clean_stack": 1.06}, {"atom": "Si137", "bonds_angstrom": {"C144": 1.854, "C138": 1.867, "C156": 1.911}, "bond_angles_degrees": [107.1, 114.6, 115.8], "iao_charge": 0.83, "iao_charge_in_the_clean_stack": 1.03}], "distances_across_the_defect_angstrom": {"C92–C124": 1.51, "C112–C124": 1.52, "C106–C124": 1.53, "C112–C92": 2.61, "C112–C106": 2.62, "C92–C106": 2.63}, "new_bonds_angstrom": {"C92–C124": 1.51, "C106–C124": 1.53, "C112–C124": 1.52}, "broken_bonds_angstrom": {"Si117–C124": 3.56, "Si123–C124": 3.58, "C124–Si137": 3.6}, "largest_move_of_a_host_atom_angstrom": {"within 5 Å": 2.38, "beyond": 0.1}, "localised_orbitals": [{"eV": 1.57, "spin": "both", "filling": 0.0, "share_on_the_near_atoms": 0.75, "largest_shares": {"C124": 0.31, "C92": 0.06, "C112": 0.06, "C106": 0.05}}, {"eV": 2.02, "spin": "both", "filling": 0.0, "share_on_the_near_atoms": 0.59, "largest_shares": {"Si123": 0.22, "Si137": 0.16, "Si117": 0.06, "C110": 0.04}}, {"eV": 2.41, "spin": "both", "filling": 0.0, "share_on_the_near_atoms": 0.53, "largest_shares": {"Si117": 0.26, "Si137": 0.16, "Si123": 0.05, "C104": 0.05}}], "included_correction_for_periodic_images_eV": 0.3, "near_atoms_angstrom": {"C124": [0.23, 0.16, -0.41], "C92": [-0.72, -0.51, -1.37], "C112": [1.55, -0.52, -0.08], "C106": [0.05, 1.64, -0.07], "Si125": [2.59, 0.02, 1.48], "Si99": [-1.73, 2.44, -0.04], "Si119": [0.92, 2.43, 1.49], "Si85": [-2.6, 0.03, -1.53], "Si111": [1.73, -2.48, -0.05], "Si91": [-0.84, -2.48, -1.53], "Si73": [0.07, 0.04, -3.12], "C110": [-0.02, -3.12, 0.02], "Si87": [0.94, 2.52, -1.59], "Si117": [-2.72, -0.05, 1.56], "Si93": [2.69, 0.04, -1.61], "Si137": [-0.07, -0.04, 3.16], "Si123": [-0.95, -2.59, 1.56], "C144": [1.66, -0.67, 2.99], "C118": [-2.61, 1.82, 1.52], "C138": [0.0, 1.82, 3.03], "C104": [-3.51, -0.65, -0.01], "C142": [-0.06, -3.16, 3.06], "C122": [-2.69, -3.18, 1.53], "C136": [-3.66, -0.69, 3.0], "C156": [-1.05, -0.69, 4.67]}}, "change of HSE06's formation energy in a cell of twice the area, eV": -0.01, "higher_forms_without_the_electronic_search": {"r²SCAN": [{"eV_higher": 0.04, "net_spin_moment_mu_B": 0, "new_bonds_angstrom": {"C92–C106": 1.53, "C92–C112": 1.53, "C92–C124": 1.52}, "broken_bonds_angstrom": {"Si73–C92": 3.55, "Si85–C92": 3.57, "Si91–C92": 3.6}}, {"eV_higher": 0.16, "net_spin_moment_mu_B": 0, "new_bonds_angstrom": {"C92–C106": 1.52, "C106–C112": 1.53, "C106–C124": 1.53}, "broken_bonds_angstrom": {"Si87–C106": 3.53, "Si99–C106": 3.5, "C106–Si119": 3.52}}, {"eV_higher": 0.21, "net_spin_moment_mu_B": 0, "new_bonds_angstrom": {"C92–C112": 1.52, "C106–C112": 1.54, "C112–C124": 1.52}, "broken_bonds_angstrom": {"Si93–C112": 3.54, "Si111–C112": 3.57, "C112–Si125": 3.5}}]}}, {"charge": "+1", "formation_energy_eV": {"HSE06": 5.43, "HISS": 5.72, "r²SCAN": 5.74}, "in_HSE06": {"net_spin_moment_mu_B": 1, "atoms": [{"atom": "C112", "bonds_angstrom": {"C124": 1.565, "Si125": 1.914, "Si93": 1.92, "Si111": 1.945}, "bond_angles_degrees": [102.7, 102.7, 105.4, 105.7, 118.8, 120.1], "iao_charge": -0.75, "iao_charge_in_the_clean_stack": -1.06}, {"atom": "C92", "bonds_angstrom": {"C124": 1.565, "Si73": 1.918, "Si85": 1.931, "Si91": 1.946}, "bond_angles_degrees": [101.5, 102.4, 105.2, 105.4, 120.2, 120.4], "iao_charge": -0.75, "iao_charge_in_the_clean_stack": -1.06}, {"atom": "C106", "bonds_angstrom": {"C124": 1.569, "Si87": 1.914, "Si119": 1.917, "Si99": 1.925}, "bond_angles_degrees": [102.7, 103.4, 105.2, 105.6, 118.9, 119.5], "iao_charge": -0.75, "iao_charge_in_the_clean_stack": -1.06}, {"atom": "C124", "bonds_angstrom": {"C112": 1.565, "C92": 1.565, "C106": 1.569}, "bond_angles_degrees": [118.2, 119.0, 119.2], "iao_charge": -0.05, "iao_charge_in_the_clean_stack": -1.06}, {"atom": "Si117", "bonds_angstrom": {"C136": 1.842, "C104": 1.853, "C118": 1.869}, "bond_angles_degrees": [109.1, 109.2, 112.9], "iao_charge": 0.88, "iao_charge_in_the_clean_stack": 1.07}, {"atom": "Si123", "bonds_angstrom": {"C142": 1.84, "C122": 1.85, "C110": 1.874}, "bond_angles_degrees": [110.1, 110.9, 111.1], "iao_charge": 0.89, "iao_charge_in_the_clean_stack": 1.06}, {"atom": "Si137", "bonds_angstrom": {"C144": 1.856, "C138": 1.872, "C156": 1.915}, "bond_angles_degrees": [106.7, 113.8, 115.1], "iao_charge": 0.83, "iao_charge_in_the_clean_stack": 1.03}], "distances_across_the_defect_angstrom": {"C112–C124": 1.56, "C92–C124": 1.57, "C106–C124": 1.57, "C112–C92": 2.69, "C112–C106": 2.7, "C92–C106": 2.7}, "new_bonds_angstrom": {"C92–C124": 1.57, "C106–C124": 1.57, "C112–C124": 1.56}, "broken_bonds_angstrom": {"Si117–C124": 3.53, "Si123–C124": 3.56, "C124–Si137": 3.55}, "largest_move_of_a_host_atom_angstrom": {"within 5 Å": 2.36, "beyond": 0.1}, "hirshfeld_spins": {"C124": 0.47}, "hyperfine_couplings_MHz": [{"atom": "C124", "isotope": "C-13", "isotropic": 117.9, "principal_values": [55.0, 55.1, 243.5]}, {"atom": "Si87", "isotope": "Si-29", "isotropic": -65.5, "principal_values": [-75.2, -61.1, -60.1]}, {"atom": "Si73", "isotope": "Si-29", "isotropic": -64.1, "principal_values": [-73.4, -60.0, -59.0]}, {"atom": "C106", "isotope": "C-13", "isotropic": -22.6, "principal_values": [-25.6, -23.6, -18.6]}], "localised_orbitals": [{"eV": 1.0, "spin": "up", "filling": 1.0, "share_on_the_near_atoms": 0.77, "largest_shares": {"C124": 0.35, "C92": 0.07, "C112": 0.06, "C106": 0.06}}, {"eV": 2.34, "spin": "down", "filling": 0.0, "share_on_the_near_atoms": 0.57, "largest_shares": {"Si123": 0.24, "Si137": 0.14, "Si117": 0.06, "C110": 0.04}}, {"eV": 2.35, "spin": "up", "filling": 0.0, "share_on_the_near_atoms": 0.57, "largest_shares": {"Si123": 0.24, "Si137": 0.16, "Si117": 0.07, "C110": 0.04}}, {"eV": 2.74, "spin": "down", "filling": 0.0, "share_on_the_near_atoms": 0.54, "largest_shares": {"Si117": 0.22, "Si137": 0.17, "Si123": 0.05, "C104": 0.05}}], "included_correction_for_periodic_images_eV": 0.06, "near_atoms_angstrom": {"C124": [0.23, 0.16, -0.39], "C92": [-0.73, -0.52, -1.42], "C112": [1.6, -0.52, -0.09], "C106": [0.06, 1.69, -0.08], "Si125": [2.58, 0.01, 1.46], "Si99": [-1.72, 2.44, -0.03], "Si119": [0.9, 2.44, 1.47], "Si85": [-2.59, 0.02, -1.53], "Si111": [1.73, -2.46, -0.04], "Si91": [-0.85, -2.46, -1.53], "Si73": [0.05, 0.03, -3.09], "Si93": [2.68, 0.03, -1.58], "Si87": [0.93, 2.52, -1.57], "C110": [-0.02, -3.11, 0.02], "Si117": [-2.71, -0.06, 1.56], "Si137": [-0.09, -0.05, 3.14], "Si123": [-0.95, -2.57, 1.56], "C144": [1.65, -0.67, 3.0], "C118": [-2.62, 1.81, 1.52], "C138": [-0.01, 1.81, 3.04], "C104": [-3.51, -0.65, -0.01], "C142": [-0.07, -3.16, 3.06], "C122": [-2.69, -3.19, 1.53], "C136": [-3.66, -0.7, 3.0], "C156": [-1.06, -0.7, 4.66]}}, "change of HSE06's formation energy in a cell of twice the area, eV": 0.0, "higher_forms_without_the_electronic_search": {"r²SCAN": [{"eV_higher": 0.12, "net_spin_moment_mu_B": 1, "new_bonds_angstrom": {"C92–C106": 1.57, "C106–C112": 1.58, "C106–C124": 1.58}, "broken_bonds_angstrom": {"Si87–C106": 3.43, "Si99–C106": 3.4, "C106–Si119": 3.42}}, {"eV_higher": 0.19, "net_spin_moment_mu_B": 1, "new_bonds_angstrom": {"C92–C112": 1.58, "C106–C112": 1.58, "C112–C124": 1.58}, "broken_bonds_angstrom": {"Si93–C112": 3.51, "Si111–C112": 3.54, "C112–Si125": 3.47}}, {"eV_higher": 1.9, "net_spin_moment_mu_B": 1}]}}, {"charge": "0", "formation_energy_eV": {"HSE06": 7.47, "HISS": 8.11, "r²SCAN": 7.37}, "in_HSE06": {"net_spin_moment_mu_B": 2, "atoms": [{"atom": "C112", "bonds_angstrom": {"C124": 1.563, "Si93": 1.913, "Si125": 1.917, "Si111": 1.949}, "bond_angles_degrees": [103.2, 103.3, 105.4, 105.8, 118.1, 119.7], "iao_charge": -0.75, "iao_charge_in_the_clean_stack": -1.06}, {"atom": "C92", "bonds_angstrom": {"C124": 1.567, "Si73": 1.906, "Si85": 1.931, "Si91": 1.95}, "bond_angles_degrees": [101.7, 102.4, 105.5, 106.4, 119.3, 120.2], "iao_charge": -0.75, "iao_charge_in_the_clean_stack": -1.06}, {"atom": "C106", "bonds_angstrom": {"C124": 1.573, "Si87": 1.912, "Si99": 1.929, "Si119": 1.93}, "bond_angles_degrees": [102.4, 102.8, 105.1, 106.0, 118.9, 120.1], "iao_charge": -0.75, "iao_charge_in_the_clean_stack": -1.06}, {"atom": "C124", "bonds_angstrom": {"C112": 1.563, "C92": 1.567, "C106": 1.573}, "bond_angles_degrees": [118.0, 118.9, 119.4], "iao_charge": -0.04, "iao_charge_in_the_clean_stack": -1.06}, {"atom": "Si123", "bonds_angstrom": {"C122": 1.864, "C142": 1.875, "C110": 1.891}, "bond_angles_degrees": [108.3, 108.6, 111.9], "iao_charge": 0.71, "iao_charge_in_the_clean_stack": 1.06}, {"atom": "Si117", "bonds_angstrom": {"C136": 1.874, "C118": 1.909, "C104": 1.93}, "bond_angles_degrees": [103.0, 103.3, 109.5], "iao_charge": 0.79, "iao_charge_in_the_clean_stack": 1.07}, {"atom": "Si137", "bonds_angstrom": {"C138": 1.871, "C144": 1.907, "C156": 1.924}, "bond_angles_degrees": [104.6, 111.3, 115.5], "iao_charge": 0.73, "iao_charge_in_the_clean_stack": 1.03}], "distances_across_the_defect_angstrom": {"C112–C124": 1.56, "C92–C124": 1.57, "C106–C124": 1.57, "C112–C92": 2.68, "C112–C106": 2.7, "C92–C106": 2.71}, "new_bonds_angstrom": {"C92–C124": 1.57, "C106–C124": 1.57, "C112–C124": 1.56}, "broken_bonds_angstrom": {"Si117–C124": 3.42, "Si123–C124": 3.51, "C124–Si137": 3.55}, "largest_move_of_a_host_atom_angstrom": {"within 5 Å": 2.35, "beyond": 0.13}, "hirshfeld_spins": {"C124": 0.48, "Si123": 0.3, "Si137": 0.19, "Si117": 0.08}, "hyperfine_couplings_MHz": [{"atom": "Si123", "isotope": "Si-29", "isotropic": -196.4, "principal_values": [-241.9, -173.9, -173.4]}, {"atom": "Si137", "isotope": "Si-29", "isotropic": -104.2, "principal_values": [-130.7, -91.5, -90.3]}, {"atom": "C124", "isotope": "C-13", "isotropic": 61.3, "principal_values": [29.3, 29.6, 124.8]}, {"atom": "Si117", "isotope": "Si-29", "isotropic": 30.4, "principal_values": [25.4, 29.9, 35.9]}], "localised_orbitals": [{"eV": 1.32, "spin": "up", "filling": 1.0, "share_on_the_near_atoms": 0.77, "largest_shares": {"C124": 0.35, "C92": 0.07, "C112": 0.06, "C106": 0.06}}, {"eV": 1.68, "spin": "up", "filling": 1.0, "share_on_the_near_atoms": 0.59, "largest_shares": {"Si123": 0.25, "Si137": 0.17, "Si117": 0.08, "C122": 0.05}}, {"eV": 2.97, "spin": "down", "filling": 0.0, "share_on_the_near_atoms": 0.55, "largest_shares": {"Si123": 0.22, "Si137": 0.13, "Si117": 0.07, "C122": 0.04}}, {"eV": 3.26, "spin": "down", "filling": 0.0, "share_on_the_near_atoms": 0.69, "largest_shares": {"C124": 0.28, "C92": 0.04}}], "included_correction_for_periodic_images_eV": 0.0, "near_atoms_angstrom": {"C124": [0.23, 0.15, -0.39], "C106": [0.06, 1.68, -0.07], "C92": [-0.73, -0.53, -1.43], "C112": [1.6, -0.54, -0.1], "Si125": [2.56, 0.0, 1.47], "Si99": [-1.72, 2.43, -0.02], "Si85": [-2.58, 0.0, -1.5], "Si119": [0.89, 2.45, 1.49], "Si117": [-2.53, -0.09, 1.62], "Si111": [1.72, -2.48, -0.04], "Si91": [-0.85, -2.48, -1.53], "Si73": [0.05, 0.01, -3.08], "Si87": [0.93, 2.5, -1.56], "Si93": [2.69, 0.01, -1.58], "Si123": [-0.99, -2.56, 1.49], "Si137": [-0.18, 0.03, 3.13], "C110": [-0.02, -3.17, -0.02], "C144": [1.6, -0.64, 2.98], "C118": [-2.62, 1.81, 1.53], "C104": [-3.48, -0.65, 0.03], "C138": [0.01, 1.89, 3.07], "C142": [-0.1, -3.14, 3.04], "C122": [-2.72, -3.24, 1.52], "C136": [-3.64, -0.7, 3.0], "C156": [-1.06, -0.66, 4.7]}}, "change of HSE06's formation energy in a cell of twice the area, eV": -0.02, "higher_forms_without_the_electronic_search": {"HSE06": [{"eV_higher": 1.01, "net_spin_moment_mu_B": 4}], "r²SCAN": [{"eV_higher": 0.05, "net_spin_moment_mu_B": 2, "new_bonds_angstrom": {"C92–C106": 1.58, "C92–C112": 1.58, "C92–C124": 1.58}, "broken_bonds_angstrom": {"Si73–C92": 3.41, "Si85–C92": 3.49, "Si91–C92": 3.55}}, {"eV_higher": 0.17, "net_spin_moment_mu_B": 2, "new_bonds_angstrom": {"C92–C112": 1.58, "C106–C112": 1.58, "C112–C124": 1.58}, "broken_bonds_angstrom": {"Si93–C112": 3.41, "Si111–C112": 3.52, "C112–Si125": 3.39}}, {"eV_higher": 0.32, "net_spin_moment_mu_B": 2}, {"eV_higher": 0.42, "net_spin_moment_mu_B": 0, "new_bonds_angstrom": {"C92–C124": 1.57, "C106–C124": 1.55, "C112–C124": 1.56}, "broken_bonds_angstrom": {"Si117–C124": 3.45, "Si123–C124": 3.56, "C124–Si137": 3.62}}, {"eV_higher": 0.58, "net_spin_moment_mu_B": 4}, {"eV_higher": 1.35, "net_spin_moment_mu_B": 0}]}}, {"charge": "−1", "formation_energy_eV": {"HSE06": 9.44, "HISS": 9.96, "r²SCAN": 8.49}, "in_HSE06": {"net_spin_moment_mu_B": 3, "atoms": [{"atom": "C112", "bonds_angstrom": {"Si125": 1.831, "Si93": 1.831, "Si111": 1.842}, "bond_angles_degrees": [113.9, 114.0, 114.3], "iao_charge": -0.92, "iao_charge_in_the_clean_stack": -1.06}, {"atom": "C92", "bonds_angstrom": {"Si73": 1.828, "Si85": 1.832, "Si91": 1.839}, "bond_angles_degrees": [113.9, 114.1, 114.4], "iao_charge": -0.92, "iao_charge_in_the_clean_stack": -1.06}, {"atom": "C106", "bonds_angstrom": {"Si119": 1.83, "Si87": 1.831, "Si99": 1.832}, "bond_angles_degrees": [113.3, 113.5, 114.2], "iao_charge": -0.93, "iao_charge_in_the_clean_stack": -1.06}, {"atom": "C124", "bonds_angstrom": {"Si117": 1.829, "Si137": 1.838, "Si123": 1.839}, "bond_angles_degrees": [113.8, 115.2, 116.4], "iao_charge": -0.91, "iao_charge_in_the_clean_stack": -1.06}], "distances_across_the_defect_angstrom": {"C112–C106": 3.31, "C112–C92": 3.34, "C92–C106": 3.35, "C106–C124": 3.37, "C112–C124": 3.4, "C92–C124": 3.4}, "largest_move_of_a_host_atom_angstrom": {"within 5 Å": 0.21, "beyond": 0.05}, "hirshfeld_spins": {"C92": 0.49, "C112": 0.49, "C124": 0.49, "C106": 0.46}, "hyperfine_couplings_MHz": [{"atom": "C106", "isotope": "C-13", "isotropic": 48.9, "principal_values": [32.5, 32.5, 81.8]}, {"atom": "C112", "isotope": "C-13", "isotropic": 43.7, "principal_values": [25.9, 26.1, 79.0]}, {"atom": "C92", "isotope": "C-13", "isotropic": 43.0, "principal_values": [25.2, 25.4, 78.6]}, {"atom": "C124", "isotope": "C-13", "isotropic": 38.3, "principal_values": [20.5, 20.5, 73.8]}], "localised_orbitals": [{"eV": 0.45, "spin": "up", "filling": 1.0, "share_on_the_near_atoms": 0.61, "largest_shares": {"C92": 0.28, "C106": 0.11, "C124": 0.07}}, {"eV": 0.51, "spin": "up", "filling": 1.0, "share_on_the_near_atoms": 0.59, "largest_shares": {"C106": 0.22, "C124": 0.13, "C112": 0.1}}, {"eV": 0.54, "spin": "up", "filling": 1.0, "share_on_the_near_atoms": 0.56, "largest_shares": {"C112": 0.22, "C124": 0.12, "C106": 0.05, "C92": 0.05}}, {"eV": 0.83, "spin": "down", "filling": 1.0, "share_on_the_near_atoms": 0.7, "largest_shares": {"C106": 0.16, "C112": 0.14, "C92": 0.14, "C124": 0.12}}, {"eV": 2.68, "spin": "down", "filling": 0.0, "share_on_the_near_atoms": 0.73, "largest_shares": {"C106": 0.27, "C124": 0.22, "C92": 0.08}}, {"eV": 2.72, "spin": "down", "filling": 0.0, "share_on_the_near_atoms": 0.74, "largest_shares": {"C124": 0.21, "C92": 0.2, "C106": 0.11, "C112": 0.06}}, {"eV": 2.8, "spin": "down", "filling": 0.0, "share_on_the_near_atoms": 0.76, "largest_shares": {"C112": 0.38, "C92": 0.16}}], "included_correction_for_periodic_images_eV": 0.08, "near_atoms_angstrom": {"C106": [0.01, 2.03, -0.01], "C112": [1.92, -0.68, -0.03], "C92": [-0.97, -0.69, -1.69], "C124": [-1.0, -0.69, 1.71], "Si125": [2.63, 0.0, 1.52], "Si99": [-1.76, 2.49, -0.01], "Si119": [0.91, 2.5, 1.52], "Si117": [-2.68, -0.01, 1.48], "Si123": [-0.9, -2.51, 1.51], "Si87": [0.9, 2.5, -1.54], "Si111": [1.77, -2.52, -0.03], "Si73": [0.01, 0.0, -3.08], "Si93": [2.66, 0.0, -1.56], "Si85": [-2.66, -0.01, -1.55], "Si91": [-0.89, -2.52, -1.56], "Si137": [-0.02, 0.0, 3.1], "C110": [0.0, -3.16, -0.03]}}, "change of HSE06's formation energy in a cell of twice the area, eV": 0.0, "higher_forms_without_the_electronic_search": {"HSE06": [{"eV_higher": 0.18, "net_spin_moment_mu_B": 1}], "r²SCAN": [{"eV_higher": 0.17, "net_spin_moment_mu_B": 1}, {"eV_higher": 1.1, "net_spin_moment_mu_B": 1, "new_bonds_angstrom": {"C92–C124": 1.58, "C106–C124": 1.58, "C112–C124": 1.57, "Si117–Si123": 2.61}, "broken_bonds_angstrom": {"Si117–C124": 3.28, "Si123–C124": 3.46, "C124–Si137": 3.61}}, {"eV_higher": 1.66, "net_spin_moment_mu_B": 3, "new_bonds_angstrom": {"C92–C106": 1.58, "C92–C112": 1.58, "C92–C124": 1.58}, "broken_bonds_angstrom": {"Si73–C92": 3.39, "Si85–C92": 3.43, "Si91–C92": 3.45}}, {"eV_higher": 1.76, "net_spin_moment_mu_B": 3, "new_bonds_angstrom": {"C92–C112": 1.58, "C106–C112": 1.58, "C112–C124": 1.58}, "broken_bonds_angstrom": {"Si93–C112": 3.39, "Si111–C112": 3.42, "C112–Si125": 3.37}}]}}, {"charge": "−2", "formation_energy_eV": {"HSE06": 11.84, "HISS": 12.81, "r²SCAN": 10.49}, "in_HSE06": {"net_spin_moment_mu_B": 2, "atoms": [{"atom": "C112", "bonds_angstrom": {"Si93": 1.829, "Si125": 1.833, "Si111": 1.843}, "bond_angles_degrees": [114.3, 114.7, 115.4], "iao_charge": -0.87, "iao_charge_in_the_clean_stack": -1.06}, {"atom": "C92", "bonds_angstrom": {"Si73": 1.784, "Si85": 1.802, "Si91": 1.808}, "bond_angles_degrees": [112.8, 113.7, 114.2], "iao_charge": -1.12, "iao_charge_in_the_clean_stack": -1.06}, {"atom": "C106", "bonds_angstrom": {"Si87": 1.829, "Si119": 1.833, "Si99": 1.834}, "bond_angles_degrees": [114.5, 114.6, 114.7], "iao_charge": -0.88, "iao_charge_in_the_clean_stack": -1.06}, {"atom": "C124", "bonds_angstrom": {"Si137": 1.782, "Si117": 1.788, "Si123": 1.79}, "bond_angles_degrees": [113.1, 116.0, 116.8], "iao_charge": -1.18, "iao_charge_in_the_clean_stack": -1.06}], "distances_across_the_defect_angstrom": {"C112–C92": 3.33, "C92–C106": 3.35, "C112–C106": 3.37, "C106–C124": 3.42, "C92–C124": 3.43, "C112–C124": 3.43}, "largest_move_of_a_host_atom_angstrom": {"within 5 Å": 0.24, "beyond": 0.13}, "hirshfeld_spins": {"C112": 0.53, "C106": 0.52, "C92": 0.16}, "hyperfine_couplings_MHz": [{"atom": "C106", "isotope": "C-13", "isotropic": 69.5, "principal_values": [40.6, 41.2, 126.8]}, {"atom": "C112", "isotope": "C-13", "isotropic": 62.3, "principal_values": [32.7, 33.2, 120.8]}, {"atom": "C92", "isotope": "C-13", "isotropic": 32.1, "principal_values": [22.8, 23.3, 50.2]}, {"atom": "Si125", "isotope": "Si-29", "isotropic": 16.7, "principal_values": [16.1, 16.5, 17.5]}], "localised_orbitals": [{"eV": 1.06, "spin": "down", "filling": 1.0, "share_on_the_near_atoms": 0.68, "largest_shares": {"C92": 0.19, "C124": 0.16, "C106": 0.09, "C112": 0.08}}, {"eV": 1.4, "spin": "up", "filling": 1.0, "share_on_the_near_atoms": 0.71, "largest_shares": {"C92": 0.38, "C112": 0.07, "C124": 0.07}}, {"eV": 1.82, "spin": "up", "filling": 1.0, "share_on_the_near_atoms": 0.72, "largest_shares": {"C124": 0.44, "C92": 0.11}}, {"eV": 2.18, "spin": "down", "filling": 1.0, "share_on_the_near_atoms": 0.74, "largest_shares": {"C124": 0.32, "C92": 0.24}}, {"eV": 2.99, "spin": "down", "filling": 0.0, "share_on_the_near_atoms": 0.73, "largest_shares": {"C106": 0.26, "C92": 0.14, "C112": 0.12, "C124": 0.05}}, {"eV": 3.29, "spin": "down", "filling": 0.0, "share_on_the_near_atoms": 0.73, "largest_shares": {"C112": 0.36, "C106": 0.2}}], "included_correction_for_periodic_images_eV": 0.31, "near_atoms_angstrom": {"C92": [-0.94, -0.68, -1.69], "C106": [0.01, 2.06, -0.01], "C112": [1.95, -0.7, -0.03], "C124": [-0.99, -0.69, 1.75], "Si125": [2.63, -0.01, 1.53], "Si117": [-2.64, -0.04, 1.51], "Si123": [-0.9, -2.47, 1.53], "Si85": [-2.62, -0.03, -1.55], "Si99": [-1.77, 2.49, -0.01], "Si91": [-0.88, -2.48, -1.56], "Si73": [-0.01, -0.02, -3.06], "Si119": [0.9, 2.5, 1.53], "Si111": [1.75, -2.53, -0.03], "Si87": [0.9, 2.5, -1.55], "Si93": [2.66, -0.01, -1.57], "Si137": [-0.05, -0.02, 3.1], "C110": [-0.01, -3.16, -0.02]}}, "change of HSE06's formation energy in a cell of twice the area, eV": 0.01, "higher_forms_without_the_electronic_search": {"r²SCAN": [{"eV_higher": 0.62, "net_spin_moment_mu_B": 0}, {"eV_higher": 2.01, "net_spin_moment_mu_B": 0, "new_bonds_angstrom": {"Si73–Si85": 2.53, "C92–C106": 1.61, "C92–C112": 1.61, "C92–C124": 1.6}, "broken_bonds_angstrom": {"Si73–C92": 3.51, "Si85–C92": 3.76, "Si91–C92": 3.75}}]}}, {"charge": "−3", "formation_energy_eV": {"HSE06": 14.59, "HISS": 15.99, "r²SCAN": 12.89}, "in_HSE06": {"net_spin_moment_mu_B": 1, "atoms": [{"atom": "C112", "bonds_angstrom": {"Si93": 1.828, "Si125": 1.831, "Si111": 1.844}, "bond_angles_degrees": [115.1, 115.2, 115.3], "iao_charge": -0.84, "iao_charge_in_the_clean_stack": -1.06}, {"atom": "C92", "bonds_angstrom": {"Si73": 1.768, "Si91": 1.78, "Si85": 1.784}, "bond_angles_degrees": [114.3, 114.3, 115.3], "iao_charge": -1.19, "iao_charge_in_the_clean_stack": -1.06}, {"atom": "C106", "bonds_angstrom": {"Si87": 1.78, "Si119": 1.782, "Si99": 1.794}, "bond_angles_degrees": [112.6, 113.2, 113.4], "iao_charge": -1.17, "iao_charge_in_the_clean_stack": -1.06}, {"atom": "C124", "bonds_angstrom": {"Si137": 1.776, "Si123": 1.778, "Si117": 1.783}, "bond_angles_degrees": [114.2, 116.9, 117.5], "iao_charge": -1.2, "iao_charge_in_the_clean_stack": -1.06}], "distances_across_the_defect_angstrom": {"C112–C106": 3.33, "C92–C106": 3.37, "C112–C92": 3.38, "C106–C124": 3.42, "C112–C124": 3.47, "C92–C124": 3.49}, "largest_move_of_a_host_atom_angstrom": {"within 5 Å": 0.28, "beyond": 0.14}, "hirshfeld_spins": {"C112": 0.55}, "hyperfine_couplings_MHz": [{"atom": "C112", "isotope": "C-13", "isotropic": 123.7, "principal_values": [62.5, 62.5, 246.1]}, {"atom": "Si125", "isotope": "Si-29", "isotropic": 35.0, "principal_values": [33.9, 34.3, 36.9]}, {"atom": "Si93", "isotope": "Si-29", "isotropic": 34.4, "principal_values": [33.4, 33.7, 36.2]}, {"atom": "Si111", "isotope": "Si-29", "isotropic": 32.1, "principal_values": [30.2, 31.7, 34.3]}], "localised_orbitals": [{"eV": 2.39, "spin": "up", "filling": 1.0, "share_on_the_near_atoms": 0.74, "largest_shares": {"C92": 0.3, "C124": 0.14, "C106": 0.13}}, {"eV": 2.45, "spin": "up", "filling": 1.0, "share_on_the_near_atoms": 0.72, "largest_shares": {"C124": 0.27, "C106": 0.23, "C92": 0.07}}, {"eV": 2.49, "spin": "down", "filling": 1.0, "share_on_the_near_atoms": 0.74, "largest_shares": {"C124": 0.28, "C92": 0.24, "C106": 0.05}}, {"eV": 2.55, "spin": "down", "filling": 1.0, "share_on_the_near_atoms": 0.72, "largest_shares": {"C106": 0.31, "C92": 0.14, "C124": 0.12}}, {"eV": 3.67, "spin": "down", "filling": 0.0, "share_on_the_near_atoms": 0.74, "largest_shares": {"C112": 0.49}}], "included_correction_for_periodic_images_eV": 0.7, "near_atoms_angstrom": {"C106": [0.03, 2.0, -0.01], "C112": [1.96, -0.71, -0.03], "C92": [-0.97, -0.72, -1.72], "C124": [-1.01, -0.72, 1.77], "Si99": [-1.7, 2.47, -0.01], "Si119": [0.88, 2.49, 1.48], "Si117": [-2.63, -0.04, 1.5], "Si125": [2.63, 0.0, 1.52], "Si87": [0.87, 2.49, -1.5], "Si85": [-2.61, -0.04, -1.55], "Si73": [-0.03, -0.03, -3.04], "Si123": [-0.91, -2.48, 1.53], "Si91": [-0.89, -2.49, -1.56], "Si93": [2.65, 0.0, -1.56], "Si111": [1.75, -2.54, -0.03], "Si137": [-0.05, -0.02, 3.09], "C110": [-0.01, -3.17, -0.02]}}, "change of HSE06's formation energy in a cell of twice the area, eV": 0.0}, {"charge": "−4", "formation_energy_eV": {"HSE06": 17.89, "HISS": 19.76, "r²SCAN": 15.8}, "in_HSE06": {"net_spin_moment_mu_B": 0, "atoms": [{"atom": "C112", "bonds_angstrom": {"Si93": 1.767, "Si125": 1.771, "Si111": 1.778}, "bond_angles_degrees": [114.3, 114.9, 115.2], "iao_charge": -1.2, "iao_charge_in_the_clean_stack": -1.06}, {"atom": "C92", "bonds_angstrom": {"Si73": 1.762, "Si85": 1.772, "Si91": 1.777}, "bond_angles_degrees": [115.3, 115.5, 115.6], "iao_charge": -1.2, "iao_charge_in_the_clean_stack": -1.06}, {"atom": "C106", "bonds_angstrom": {"Si87": 1.776, "Si119": 1.779, "Si99": 1.779}, "bond_angles_degrees": [112.8, 113.7, 114.2], "iao_charge": -1.18, "iao_charge_in_the_clean_stack": -1.06}, {"atom": "C124", "bonds_angstrom": {"Si137": 1.772, "Si117": 1.776, "Si123": 1.777}, "bond_angles_degrees": [114.9, 117.8, 117.9], "iao_charge": -1.2, "iao_charge_in_the_clean_stack": -1.06}], "distances_across_the_defect_angstrom": {"C112–C106": 3.36, "C92–C106": 3.39, "C112–C92": 3.41, "C106–C124": 3.45, "C112–C124": 3.49, "C92–C124": 3.53}, "largest_move_of_a_host_atom_angstrom": {"within 5 Å": 0.3, "beyond": 0.14}, "localised_orbitals": [{"eV": 1.68, "spin": "both", "filling": 1.0, "share_on_the_near_atoms": 0.67, "largest_shares": {"C92": 0.14, "C106": 0.14, "C112": 0.12, "C124": 0.1}}, {"eV": 2.87, "spin": "both", "filling": 1.0, "share_on_the_near_atoms": 0.73, "largest_shares": {"C92": 0.26, "C124": 0.26}}, {"eV": 2.95, "spin": "both", "filling": 1.0, "share_on_the_near_atoms": 0.72, "largest_shares": {"C106": 0.28, "C124": 0.16, "C92": 0.12}}, {"eV": 3.04, "spin": "both", "filling": 1.0, "share_on_the_near_atoms": 0.74, "largest_shares": {"C112": 0.42, "C106": 0.1}}], "included_correction_for_periodic_images_eV": 1.24, "near_atoms_angstrom": {"C106": [0.01, 2.02, -0.01], "C112": [1.96, -0.71, -0.03], "C92": [-0.99, -0.72, -1.73], "C124": [-1.03, -0.73, 1.79], "Si125": [2.62, -0.03, 1.46], "Si99": [-1.71, 2.47, -0.01], "Si119": [0.88, 2.48, 1.47], "Si87": [0.87, 2.48, -1.49], "Si73": [-0.02, -0.04, -3.03], "Si117": [-2.64, -0.04, 1.5], "Si111": [1.76, -2.48, -0.03], "Si93": [2.65, -0.03, -1.51], "Si85": [-2.62, -0.04, -1.56], "Si123": [-0.9, -2.48, 1.52], "Si91": [-0.89, -2.49, -1.55], "Si137": [-0.04, -0.03, 3.08], "C110": [0.0, -3.18, -0.03]}}, "change of HSE06's formation energy in a cell of twice the area, eV": -0.05}], "to_add_to_HSE06's_formation_energies_eV": {"with Si from 4H-SiC that is in equilibrium with the element C": -0.55}, "charges_tried_and_not_held": {"r²SCAN": {"+4": "a hole lay in the stack's own filled states, wholly or in part"}}, "agreement_of_the_functionals": {"formation_energies_of_one_sign": "7 of 7"}, "run_times": ["r²SCAN relaxation in our DFT code, 36 runs (246 to 247 atoms): 31 to 520 s each on 16 vCPUs (AMD EPYC, AMD EPYC 9755, Intel Xeon, Intel Xeon 6975P-C, Intel Xeon Platinum 8488C).", "search of the defect's forms with the learned potential PET-MAD, 2 runs (246 atoms): 486 to 554 s each on 16 vCPUs (AMD EPYC).", "r²SCAN single point with a search for lower states in our DFT code, 8 runs (246 to 247 atoms): 78 to 593 s each on 16 vCPUs (AMD EPYC, Intel Xeon, Intel Xeon 6975P-C).", "r²SCAN rough single points on the proposed forms in our DFT code, 4 runs (246 atoms): 56 to 94 s each on 16 vCPUs (AMD EPYC, Intel Xeon).", "relaxations with a learned potential, and not DFT, 14 runs (246 atoms): 6 to 11 s each on one shared H100.", "HSE06 relaxation in our DFT code, 10 runs (246 to 247 atoms): 183 to 1,170 s each on 16 vCPUs (AMD EPYC, AMD EPYC 9755, Intel Xeon, Intel Xeon 6975P-C).", "HSE06 single point with a search for lower states in our DFT code (247 atoms): 29 s on one H200.", "HSE06 single point with a search for lower states in our DFT code, 19 runs (246 atoms): 955 to 5,616 s each on 16 vCPUs (AMD EPYC, Intel Xeon, Intel Xeon 6975P-C).", "HISS single point with a search for lower states in our DFT code, 7 runs (246 atoms): 623 to 5,815 s each on 16 vCPUs (AMD EPYC, Intel Xeon).", "HISS single point with a search for lower states in our DFT code (247 atoms): 47 s on one H200.", "TASK single point with a search for lower states in our DFT code, 8 runs (246 to 247 atoms): 69 to 764 s each on 16 vCPUs (AMD EPYC, Intel Xeon).", "HSE06 relaxation in our DFT code, 3 runs (493 to 494 atoms): 429 to 850 s each on 32 vCPUs (AMD EPYC, Intel Xeon).", "HSE06 relaxation in our DFT code, 5 runs (493 atoms): 39 to 150 s each on one H100."]}